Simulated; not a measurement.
{"formula": "MnCo3", "space_group": "Immm", "property": "relaxed structure and formation energy", "method": {"name": "r²SCAN", "program": "dft", "known_error": "On magnetic metals in our tests, it missed measured formation enthalpies by 0.08 eV per atom and volumes by 2% on average. Its competing phases and elements may have used any of our builds. Put on one zero, their energies agreed within 0.13 meV per atom in nine of ten, but about one magnetic run in fifty ended in another state."}, "notes": ["A learned potential took the relaxation's first steps, and DFT finished it. No distortion of lower symmetry was looked for, except any that an order of spins or orbitals brings, so the crystal may be unstable against one.", "The hull is built from a list of measured and predicted phases of these elements, in the same method. Most of those were relaxed by a learned potential and then loosely by DFT, which in a few left the potential's cell as it was.", "In our tests the cohesive energies of 22 transition metals missed by 0.4 eV per atom on average, and a compound carries its elements' errors in proportion.", "The states at the Fermi level are averaged over about 0.1 eV.", "A label such as Co1 counts that element's sites, in the structure's order.", "The formation energy is relative to antiferromagnetic δ-Mn (lower in r²SCAN than its usual form) and ferromagnetic fcc Co (lower in r²SCAN than its usual form).", "r²SCAN puts the magnetic metals Cr, Fe and Co too low in energy beside many of their compounds, so one that has been made can seem unstable, most of all where that element is among its competing phases. In our tests, the formation energies of CoSb, Co₂P, Zr₂Co, HfCo₂, FeGe, FeSi and Cr₃Si lay about 0.1 to 0.2 eV per atom above measured ones, but those of Pt's alloys with Cr or Fe (CrPt₃, FePt, FePt₃ and Fe₃Pt) lay about as far below.", "r²SCAN can give a metal moments that are too large, or that the real one lacks, and can choose the wrong order."], "structure": {"cell": {"a": 2.836, "b": 4.03, "c": 8.083}, "sites": [["Mn", "2a", 0, 0, 0], ["Co", "2c", 0.5, 0.5, 0], ["Co", "4j", 0.5, 0, 0.2572]], "relaxed_in": "r²SCAN", "before_relaxation": {"source": "a calculated one from the Alexandria database", "space_group": "Immm", "cell": {"a": 2.822, "b": 4.044, "c": 8.111}, "sites": [["Mn", "2a", 0, 0, 0], ["Co", "2c", 0.5, 0.5, 0], ["Co", "4j", 0.5, 0, 0.2527]]}}, "values": {"formation_energy_eV_per_atom": -0.116, "energy_above_hull_meV_per_atom": 0, "cohesive_energy_eV_per_atom": 4.47, "band_gap_eV": 0.0, "states_at_fermi_level_per_eV_per_atom": 0.51, "unenhanced_sommerfeld_coefficient_mJ_per_K2_per_mol_of_atoms": 1.19, "density_g_per_cm3": 8.33, "volume_Å3_per_atom": 11.55, "magnetic_order": "ferromagnetic", "kind_of_order_is_decided_in_this_method": true, "net_moment_μB_per_formula_unit": 9.07, "dimensions_of_bonding": 3, "is_polar": false, "nearest_neighbours_Å": {"Co–Co": 2.42, "Mn–Co": 2.46}, "neighbours": {"Mn": "12 Co (4 at 2.46, 4 at 2.52 and 4 at 2.81 Å) and 2 Mn at 2.84 Å", "Co1": "10 Co (4 at 2.42, 2 at 2.84 and 4 at 2.90 Å) and 4 Mn at 2.46 Å", "Co2": "10 Co (6 at 2.42 to 2.47 and 4 at 2.84 to 2.90 Å) and 4 Mn (2 at 2.52 and 2 at 2.81 Å)"}, "lowest_mixture_of_other_formulas": [{"formula": "MnCo2", "space_group": "Cmmm", "share_of_atoms": 0.75, "formation_energy_eV_per_atom": -0.151, "structure_is_from": "our own calculations"}, {"formula": "Co", "share_of_atoms": 0.25}], "energy_above_that_mixture_meV_per_atom": -3}, "measured": ["Measured on Co0.75Mn0.25 (alloy, Fm-3m): saturation moment per atom 0.5 μB (magnetisation)."], "notes_on_the_results": {"notes": ["Another structure of this formula, one from the Materials Project in space group Pm-3m, lies 144 meV per atom above the crystal."]}, "run_times": {"relaxation_and_ground_state": ["The learned potential PET-OMat, first guess at the structure, which DFT may not use (4 atoms): 8 s on 4 vCPUs (AMD EPYC).", "r²SCAN single point, 15 runs (spin-polarised): from 7 s (4 atoms, 192 k-points) to 25 s (16 atoms, 162 k-points, light settings) on 4 vCPUs (AMD EPYC), summing to 3.6 min.", "r²SCAN single point, 4 runs (spin-polarised): from 10 s (8 atoms, 384 k-points, light settings) to 22 s (16 atoms, 500 k-points) on 16 vCPUs (AMD EPYC), summing to 54 s.", "r²SCAN relaxation, 7 runs (spin-polarised): from 11 s (8 atoms, 420 k-points, 6 steps) to 36 s (16 atoms, 224 k-points, 9 steps) on 16 vCPUs (AMD EPYC), summing to 2.4 min.", "r²SCAN single point with band energies (4 atoms, 5,184 k-points, bands at 639 k-points, spin-polarised): 21 s on 16 vCPUs (AMD EPYC).", "Together these used 73 vCPU-minutes."]}}